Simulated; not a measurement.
{"formula": "Ca5Al2Sb", "space_group": "I4/mcm", "property": "orbital make-up of the electronic states", "method": {"name": "r²SCAN, with Löwdin's projections of the states", "program": "our DFT code", "known_error": "In our tests on 61 crystals, our DFT code and VASP agreed within 0.05 eV on a centre and 1 point on a share nine times in ten, but another choice of orbitals often changes a share by 10 to 60% of itself, and typically moves a centre by 0.1 eV, or by 0.3 for an early metal's d and 0.7 for a metal's p."}, "notes": ["Our DFT code projects the states on free atoms' orbitals, made orthogonal by Löwdin's method, and our own script averages over energy, so counts and shares are approximate.", "A shell's centre is the mean energy of the middle 80% of its filled states, over all its element's atoms, and its marks are the means around their 10% and 90% points. Its count includes its share of the bonds, so a formally empty shell has one too.", "Energies are from the Fermi level, and states are counted down to −17 eV. A shell may have gaps between its marks, so its centre is a mean and needn't be a level. Weight in a distant band can pull a mark far out, and the centre too.", "Densities of states are of both spins, and are converged to about 5%, except beside narrow peaks and in dips. Those at the Fermi level are averaged over about 0.1 eV, so beside a steep edge they take in its tail.", "The rest of the states lies in shells that aren't named, such as most elements' outer s, or in no orbital, as between the atoms. Most metals' empty p shells aren't projected on, so their neighbours' counts and shares take in part of that weight.", "The empty d shell of Ca is projected on for the shares, and not for the counts.", "The d shell of Ca is wide enough to take in part of the neighbours' states, so its weight at the Fermi level can be too high.", "These states are calculated without spin–orbit coupling, which would split Sb 5p."], "caution": "The crystal's structure or ground state is in some doubt; see the notes after the results.", "values": {"filled_shells": {"Al 3p": {"electrons_per_atom": 3.3, "centre_eV": -1.28, "lower_mark_eV": -3.6, "upper_mark_eV": -0.3}, "Sb 5s": {"electrons_per_atom": 1.8, "centre_eV": -9.28, "lower_mark_eV": -9.4, "upper_mark_eV": -7.9}, "Sb 5p": {"electrons_per_atom": 4.9, "centre_eV": -2.45, "lower_mark_eV": -3.3, "upper_mark_eV": -1.1}}, "states_at_the_fermi_level_per_eV_per_atom": 0.51, "mean_states_per_eV_per_atom_in_ranges_from_the_fermi_level": {"−1.5 to 0 eV": 0.6, "−0.3 to 0 eV": 0.59, "0 to 0.3 eV": 0.59, "0 to 1.5 eV": 0.67}, "shares_at_the_fermi_level_percent": {"Ca 3d": 47, "Al 3p": 37, "Sb 5p": 2, "the rest": 13}, "states_at_the_fermi_level_per_eV_per_atom_of_its_element": {"Ca 3d": 0.38, "Al 3p": 0.75, "Sb 5s": 0.007, "Sb 5p": 0.097}}, "structure": {"cell": {"a": 8.199, "c": 14.563}, "sites": [["Ca", "4c", 0, 0, 0], ["Ca", "16l", 0.1743, 0.6743, 0.1416], ["Al", "8h", 0.3871, 0.8871, 0], ["Sb", "4a", 0, 0, 0.25]], "relaxed_in": "r²SCAN", "starting_structure": "a calculated one from the Alexandria database"}, "ground_state": {"method": "r²SCAN", "program": "our DFT code", "energy_above_hull_meV_per_atom": 38, "magnetic_order": "ferromagnetic", "kind_of_order_is_decided_in_this_method": false}, "notes_on_the_results": {"notes": ["Within 1.5 eV of the Fermi level the density of states, per eV and atom and averaged over about 0.1 eV, is highest (1.44) at the upper end of that range. Within 1.5 eV of the Fermi level it is lowest (0.28) at +0.65 eV.", "The remaining notes are on the crystal's structure and ground state.", "The magnetic order is undecided, since the lowest states are too close to rank with confidence. DFT often gives a metal weak moments that the real one lacks, so this one's may not be real."]}, "run_times": {"this_property": ["Our DFT code, r²SCAN single point with density of states, 2 runs (16 atoms, 5×5×5 k-mesh, 9×9×9 k-mesh for the density of states, spin-polarised): 88 s to 1.9 min each on 16 vCPUs (AMD EPYC).", "Of these, the runs added for the analysis of the shells (methods run: r²SCAN) used 30 vCPU-minutes.", "Of these, the runs added for the analysis of the Fermi level (methods run: r²SCAN) used 23 vCPU-minutes.", "A calculation may also rest on runs that weren't added for it."]}}